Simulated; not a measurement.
{"fragment": "MoH2Cp2", "formula": "MoC10H12", "covered_by": "N(CH3)2*, 6 in the cell, or 3.6 a nm²", "abbreviations": {"Cp": "cyclopentadienyl, C5H5"}, "face": "tetragonal MoSi₂(112)", "about": "Part of a network of reactions for the thermal atomic layer deposition of MoSi2 on itself. The slab was cut from the crystal at rev-vdW-DF2's lattice (a = 3.215, c = 7.867 Å), and is 8.3 Å thick, with its lowest 57% of atoms held and Si outermost. In rev-vdW-DF2 it had the lowest surface energy of 19 endings of 9 low-index faces that aren't polar, each in its smallest cell, at chemical potentials midway between those of the film's equilibria with its two neighbouring solids. In rev-vdW-DF2's tests of this slab with Cl, CO and an adatom, a finer k-mesh than the energies' moved an energy of adsorption by up to 0.02 eV (1.8%), a wider cell (where the site was the same) by 0.03 eV (2.3%), and more held layers by 0.09 eV (7.4%), where the percentages are of those energies' mean size. Its outer atoms shift off their symmetric places, in patterns that lie within 0.02 eV a cell of one another. The film is taken to be this form of the crystal, though it may grow in another, or be amorphous.", "method": "Plane-wave PAW DFT in our DFT code. rev-vdW-DF2 made the structures and vibrations, from starts that learned potentials proposed, and r²SCAN+rVV10, optB88-vdW and RPBE are single points on those structures. optB88-vdW is close kin to rev-vdW-DF2, so their agreement shows little. RPBE has no dispersion, so it binds large fragments too weakly, to the slab and to each other. A star marks what is adsorbed. Energies are electronic, with no zero-point energy unless they say so. PET-MAD ran with D3 dispersion. The slab is Mo32Si80, with its lowest 64 atoms held, in a cell of 1.65 nm² by 30 Å, with a dipole correction. Its k-mesh is 2×2 shifted for structures and 2×2 shifted for energies, which are extrapolated from a Gaussian smearing of 0.2 eV. Each energy had a search for lower electronic states. rev-vdW-DF2's also tested for a magnet, and the other methods have spin only where it found one. In a bond or a structure the slab's atoms are marked (s) and the layer's (l), and z is from the slab's highest atom under the layer alone. Atoms count as bonded within 1.22 times the sum of their covalent radii plus 0.1 Å, and hollows of different stacking aren't told apart. Wavenumbers are with the slab held still, so by the reduced mass the stretch of a bond to one of its atoms is too low, by up to about half where that atom is much the lighter. The layer is held still too, so the stretch of a heavy atom's bond to one of its light atoms can be several times too low. The layer's copies are spectators, and whatever the equation names is added to them. Every structure has that same count, which stay whole on the slab but are arranged anew, and its energy is taken against the layer alone, as its own search arranged it, which needn't be the lowest way. What is added can squeeze the spectators into the rest of a small cell, which can cost more than on a wide face at this coverage. Only a metal atom that is added, bare or in a complex, may bond to spectators, and not if one of its ligands is their like. Any other bond to one counts as another species, and so as another step. Whether such a layer would form, or last at a process's temperature, isn't tested here.", "the_layer_alone_in_rev-vdW-DF2": {"copies_by_their_bonds": {"N to 1 Si": 6}}, "known_errors": ["Against 9 binding energies of H, O and small molecules on Ru, Rh and Ir, derived from measurements, the mean absolute error was 0.33 eV (29% of the mean size) in rev-vdW-DF2, 0.49 (43%) in r²SCAN+rVV10, 0.33 (29%) in optB88-vdW and 0.29 (25%) in RPBE. In rev-vdW-DF2, all of them were too strong. RPBE's error is mostly that of NH₃ and two alkanes, which it binds too weakly or not at all. In rev-vdW-DF2, 7 differences between them of over 0.2 eV (0.61 on average) were 25% off, and 100% had the right sign. So rev-vdW-DF2 missed our pass mark (0.2 eV and 25%, with differences under 50% off and 85% right in sign). Trends between faces are barely tested. No measured case had a halogen, a precursor or a large ligand, or was on Mo or a compound.", "In all 26 whole reactions that were checked against tabulated enthalpies (of metal halides, carbonyls and RuO₄), all four methods put the way from the gaseous precursor to the film too far uphill, by a mean 1.6 to 1.9 eV a molecule (47% to 57% of the mean size). Their spread doesn't show this error, and how it's shared among the steps is unknown.", "That check is of clean faces. Among spectators only two values were checked, water's binding among O on Ru and CO's barrier to burning among O on Rh (with 0.44 of a layer, against the measured 0.5), and the mean absolute error was 0.18 eV (20% of the mean size) in rev-vdW-DF2, 0.33 (37%) in r²SCAN+rVV10, 0.18 (21%) in optB88-vdW and 0.27 (30%) in RPBE. These are too few for a pass.", "A lower arrangement may exist. A fragment that is no step's reactant has seldom had such a start.", "Of 161 random states and tops on covered faces, a search twice as long from another seed found one lower by over 0.1 eV for 29 (18%), by 1.12 eV at most, and only a higher one for 25. It found one for 1 of the 2 that had none.", "In 14 random cases with no spin in the narrower cells, VASP's r²SCAN+rVV10 gave the saddles' heights over their two ends within 0.008 eV of this program's on average (1.0% of their mean size), and 0.04 eV at worst."], "search": "The learned potential PET-MAD relaxed 56 starts, and then 32 changes to the lowest. The starts brought the free molecule down onto the layer or into a hole in it, or took its poses from the clean face, so a lower form may lie behind a barrier. Some were set aside, as one of the slab's atoms left its site (3 starts). Another learned potential relaxed the lowest again. DFT relaxed 5 of the proposed structures.", "reaction": "MoH2Cp2(g) → MoH2Cp2*", "its_energy_eV": {"covered": {"rev-vdW-DF2": -0.48, "r²SCAN+rVV10": -0.71, "optB88-vdW": -0.69, "RPBE": 2.19, "range": "2.90 eV, 285% of their mean size (0.23 eV without RPBE)", "signs": "differ, but only by RPBE's"}, "clean": {"rev-vdW-DF2": -1.34, "r²SCAN+rVV10": -1.46, "optB88-vdW": -1.41, "RPBE": -0.1}}, "rise_from_the_clean_face_eV": {"rev-vdW-DF2": 0.86, "r²SCAN+rVV10": 0.75, "optB88-vdW": 0.72, "RPBE": 2.29, "range": "1.57 eV, 136% of their mean size (0.14 eV without RPBE)", "signs": "agree"}, "in_rev-vdW-DF2": {"bonded": "H to 1 Si", "bonded_on_the_clean_face": "Mo to 1 Si; H to 1 Si", "bonds_to_the_slab_Å": {"H22–Si(s)": [1.86]}, "own_bonds_Å": {"Mo1–C2": 2.28, "Mo1–C4": 2.25, "C2–C4": 1.43, "Mo1–C6": 2.27, "C4–C6": 1.44, "Mo1–C8": 2.34, "C6–C8": 1.43, "Mo1–C10": 2.34, "C2–C10": 1.43, "C8–C10": 1.41, "Mo1–C12": 2.27, "Mo1–C14": 2.34, "C12–C14": 1.44, "Mo1–C16": 2.35, "C14–C16": 1.41, "Mo1–C18": 2.27, "C16–C18": 1.43, "Mo1–C20": 2.24, "C12–C20": 1.44, "C18–C20": 1.44, "Mo1–H22": 1.79, "Mo1–H23": 1.68}, "bader_charge_e": 0.03, "bader_charges_e": {"Mo1": 1.26, "C2": -0.14, "C4": -0.14, "C6": -0.12, "C8": -0.1, "C10": -0.13, "C12": -0.15, "C14": -0.13, "C16": -0.09, "C18": -0.13, "C20": -0.14}, "work_function_eV": {"the_layer_alone": 3.75, "with_it": 3.19}, "wavenumbers_cm-1": "50 58 60 75 88 98 118 149 161 324 338 346 358 414 427 564 587 593 593 603 695 742 766 774 791 797 801 819 823 827 829 839 855 873 878 906 926 981 989 999 1007 1038 1049 1053 1057 1105 1107 1236 1241 1332 1339 1355 1366 1394 1398 1418 1419 1473 1932 3119 3134 3136 3140 3146 3151 3154 3157 3159 3170", "to_the_nearest_spectators_Å": ["H17–H(l) 2.05", "H23–H(l) 2.19", "H19–H(l) 2.33"], "structure_Å": "Mo1 0.00 0.00 3.28; C2 1.17 -0.91 5.00; H3 0.86 -0.79 6.04; C4 0.74 -1.96 4.12; H5 0.09 -2.79 4.37; C6 1.41 -1.74 2.86; H7 1.32 -2.34 1.96; C8 2.24 -0.59 3.00; H9 2.85 -0.16 2.21; C10 2.10 -0.07 4.31; H11 2.59 0.81 4.71; C12 -1.30 0.89 4.90; H13 -1.14 0.67 5.96; C14 -0.75 2.02 4.20; H15 -0.08 2.77 4.60; C16 -1.23 1.96 2.87; H17 -0.98 2.65 2.07; C18 -2.05 0.81 2.73; H19 -2.55 0.51 1.81; C20 -2.12 0.14 4.00; H21 -2.73 -0.73 4.24; H22 0.55 0.67 1.71; H23 -0.75 -1.06 2.22; Si(s) 0.29 0.30 -0.09; H(l) -0.38 4.58 1.68; H(l) -0.99 -3.23 2.12; H(l) -4.40 -0.86 2.15"}, "notes": ["MoH2Cp2* is bound differently on the clean face (Mo to 1 Si; H to 1 Si), so the two faces' values are of unlike states."], "doubts": ["Some of these results are doubtful; see the notes after them."], "notes_on_the_results": {"doubts": ["In rev-vdW-DF2 1 of 4 starts of MoH2Cp2* on the clean face didn't stay as they were. The lowest of those became MoHCp2* + H*, 0.60 eV below the given state, which may be short-lived."]}, "run_times": ["a search for a fragment's layers with the learned potential PET-MAD (229 atoms): 10,271 s on 16 vCPUs (AMD EPYC).", "anneals by molecular dynamics, and relaxations with a learned potential, and not DFT (166 atoms): 111 s on one shared H100.", "relaxations with a learned potential, and not DFT, 2 runs (166 to 189 atoms): 2 to 4 s each on one shared H100.", "rev-vdW-DF2 relaxation of a slab in our DFT code, 9 runs (166 to 189 atoms): 361 to 671 s each on 16 vCPUs (AMD EPYC, Intel Xeon).", "rev-vdW-DF2 single point on a slab in our DFT code, with a search for lower electronic states, 7 runs (166 to 189 atoms): 54 to 435 s each on 16 vCPUs (AMD EPYC, Intel Xeon).", "a search for a fragment's poses with the learned potential PET-MAD (135 atoms): 1,533 s on 16 vCPUs (AMD EPYC).", "a search for a fragment's poses among spectators with the learned potential PET-MAD (189 atoms): 2,960 s on 16 vCPUs (Intel Xeon).", "r²SCAN+rVV10 single point on a slab in our DFT code, with a search for lower electronic states, 4 runs (166 to 189 atoms): 207 to 616 s each on 16 vCPUs (AMD EPYC, Intel Xeon).", "optB88-vdW single point on a slab in our DFT code, with a search for lower electronic states, 4 runs (166 to 189 atoms): 53 to 108 s each on 16 vCPUs (AMD EPYC).", "RPBE single point on a slab in our DFT code, with a search for lower electronic states, 4 runs (166 to 189 atoms): 40 to 61 s each on 16 vCPUs (AMD EPYC, Intel Xeon).", "rev-vdW-DF2 force constants of an adsorbate by finite differences in our DFT code, 4 runs (189 atoms): 1,014 to 1,370 s each on 16 vCPUs (AMD EPYC, Intel Xeon).", "rev-vdW-DF2 relaxation with a molecule's height held in our DFT code, with the learned potential PET-MAD choosing the steps, 2 runs (189 atoms): 590 to 1,227 s each on 16 vCPUs (Intel Xeon)."]}